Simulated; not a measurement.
{"formula": "In2VO5", "space_group": "Pna2_1", "property": "band gap", "method": {"name": "HSE06, without phonons or spin–orbit coupling", "program": "dft", "known_error": "In our tests on seven magnetic oxides of Ti or V, HSE06's gap was 0.9 to 2.2 eV wider than the measured one."}, "notes": ["The least direct gap is taken within one spin.", "HSE06's band edges were sought on its k-mesh, at points where the ground state's bands lie at or near their edges, and where its own levels pointed to a narrower gap. So a place that symmetry doesn't fix is usually taken from those bands, and is only rough.", "HSE06 can hold up moments and open a false gap in a compound that is really a metal, as many with one d electron or a mixed valence are.", "HSE06 with spin–orbit coupling isn't set up here for magnets.", "Spin–orbit coupling, which is left out, may change this gap.", "Coordinates of k are in the reciprocal axes of the conventional cell.", "The remaining notes are on the crystal's structure and ground state.", "r²SCAN+U can choose the wrong magnetic order, or give one to a crystal that really has none.", "A U can give moments to a compound with one d electron that really has none, as it does the metal SrVO₃, and VO₂, whose ions really pair.", "With a U, an order of the d orbitals can distort a crystal far more than it really does."], "caution": "The crystal's structure or ground state is in some doubt; see the notes after the results.", "structure": {"cell": {"a": 7.264, "b": 14.917, "c": 3.458}, "sites": [["In", "4a", 0.1, 0.0836, 0], ["In", "4a", 0.1711, 0.7398, 0.0025], ["V", "4a", 0.1078, 0.423, 0.9766], ["O", "4a", 0.0621, 0.1758, 0.5017], ["O", "4a", 0.0686, 0.4531, 0.4974], ["O", "4a", 0.1269, 0.6499, 0.4985], ["O", "4a", 0.1554, 0.9944, 0.4991], ["O", "4a", 0.2395, 0.3224, 0.0089]], "relaxed_in": "r²SCAN+U (U = 1 eV on V)", "starting_structure": "a measured one from the Crystallography Open Database"}, "values": {"band_gap_eV": 2.13, "gap_type": "indirect", "valence_top_at": "near k = (0, 0, 0.44)", "conduction_bottom_at": "Γ", "least_direct_gap_eV": 2.52, "least_direct_gap_at": "Γ", "band_gap_with_spin_orbit_eV": null, "sizes_of_the_largest_moments_within_atomic_spheres_μB": {"V": 0.74}}, "ground_state": {"method": "r²SCAN+U", "program": "dft", "energy_above_hull_meV_per_atom": 0, "band_gap_eV": 0.78, "magnetic_order": "ferromagnetic", "kind_of_order_is_decided_in_this_method": false}, "notes_on_the_results": {"notes": ["Both edges belong to the majority spin.", "The remaining notes are on the crystal's structure and ground state.", "The crystal's relaxation began in space group Pnma with 32 atoms in the primitive cell, and didn't keep that symmetry.", "The magnetic order is undecided, since the lowest states are too close to rank with confidence.", "The gap depends on the order: in r²SCAN+U and on the same k-points, another state, with opposed spins and no net moment, has a gap that is 0.10 eV wider."]}, "run_times": {"this_property": ["HSE06 single point with band energies (32 atoms, 24 k-points, bands at 6 k-points, spin-polarised): 11 min on 16 vCPUs (AMD EPYC)."]}}